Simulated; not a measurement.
{"formula": "SrAg2AuIn", "space_group": "Imm2", "property": "optical response and colour of a metal", "method": {"name": "r²SCAN", "program": "dft", "known_error": "In our tests on 21 metals, its reflectance near 633 nm missed the measured one by 4 percentage points in the median, but by 19 to 28 in copper, TiN and AuAl₂, and in an earlier test by 38 in VN."}, "notes": ["The spectrum is that of independent particles, without local fields or spin–orbit coupling. The free electrons' damping isn't calculated, but taken as 0.1 eV. The transitions between bands are smeared by 0.1 eV, and their lifetimes, which would smooth peaks and dips, are left out.", "A reflectance is a flat surface's at normal incidence, and the colour is that of its mirror reflection in daylight. They and ε are means over polarisations. The film is free-standing and has that mean ε, and the sunlight is AM1.5G. The sphere is far smaller than the wavelength, and a value for a range is a mean over photon energy.", "r²SCAN puts the filled d bands of Ag and Au too high, so any transitions from them begin too low, in a true metal by some tenths of an eV.", "The lowest plasmon is taken as the first energy at which ε₁ rises through zero with an ε₂ under 2, or under 5 if that zero is sharp. The strongest peak of energy loss can lie far higher."], "structure": {"cell": {"a": 4.251, "b": 4.406, "c": 12.758}, "sites": [["Sr", "2a", 0, 0, 0], ["Ag", "2a", 0, 0, 0.3845], ["Ag", "2b", 0, 0.5, 0.7406], ["Au", "2a", 0, 0, 0.598], ["In", "2b", 0, 0.5, 0.245]], "relaxed_in": "r²SCAN", "starting_structure": "a calculated one from the Alexandria database"}, "values": {"unscreened_plasma_energy_of_free_electrons_eV": 5.39, "least_unscreened_plasma_energy_over_polarisations_eV": 4.76, "polarisation_of_plasmon_and_onset": "along b", "lowest_plasmon_eV": 7.31, "interband_onset_eV": null, "reflectance_percent": {"450 nm": 69, "550 nm": 73, "633 nm": 78, "650 nm": 78}, "permittivity_at_633_nm": {"ε1": -16, "ε2": 11}, "interband_ε2": {"0.5 eV": 74, "0.75 eV": 52, "1 eV": 37, "1.25 eV": 24, "1.5 eV": 24, "2 eV": 9.6, "3 eV": 3.5, "5 eV": 3.9}, "plasmonic_quality_−ε1/ε2_at_633_nm": 1.5, "colour_CIELAB": {"L*": 89, "a*": 1, "b*": 4, "C*": 4}, "sunlight_absorbed_by_an_opaque_piece_percent": 26, "daylight_through_a_10_nm_film_percent": 38, "width_of_hyperbolic_range_eV": 0.0, "absorption_of_a_small_sphere_in_water_um2_per_um3": {"400 to 700 nm": 33, "700 to 1350 nm": 3.9}, "mean_interband_ε2_from_800_to_2500_nm": 39}, "ground_state": {"method": "r²SCAN", "program": "dft", "energy_above_hull_meV_per_atom": 48, "magnetic_order": "none"}, "notes_on_the_results": {"notes": ["The free electrons' plasma energy is 5.39 eV (5.5 along a, 5.8 along b and 4.8 along c). The plasmon is given for light polarised along b, where the crystal conducts best. With the transitions between bands, the lowest plasmon lies at 7.31 eV, where that polarisation's ε₁ rises through zero and ε₂, with the free electrons' part, is 2.0. By axis, the lowest plasmons are: 7.09 eV along a, 7.31 eV along b and 7.22 eV (a zero at 3.40 eV is too damped) along c.", "Up to 8 eV, the mean ε₂ of the transitions between bands has local peaks of 75 at 0.5 eV and 5.1 at 4.0 eV. For light polarised along b, the ε₂ of the transitions between bands is already over 1 at 0.3 eV, the lowest energy that is looked at, so no onset is given. A clear window, in which it stays under 1 just above the plasmon, is looked for only where the plasmon lies under 5 eV.", "At 633 nm, depending on the polarisation, it reflects 76% along a, 78% along b and 80% along c, a contrast of 3 points by the unrounded values.", "Between 0.5 and 5 eV, a small sphere of it in water absorbs with its most prominent peak at 3.12 eV, where its cross-section for each volume is 95 μm² per μm³ and ε is −2.5 + 2.5i for the polarisation that absorbs most. The sphere's plasmon needs ε₁ near −3.5 and a small ε₂.", "From 3.40 eV to 3.90 eV, ε₁ is negative for one polarisation and positive for another, and that is the widest of several such stretches. But to count as hyperbolic it has to be larger in size than ε₂ in both, and no such range is 0.05 eV wide. Within that stretch it comes nearest at 3.59 eV, where ε is −2.0 + 3.0i along a, −0.90 + 3.5i along b and 0.52 + 5.1i along c."]}, "run_times": {"this_property": ["r²SCAN single point with independent-particle optics (5 atoms, 480 k-points, 240-point k-mesh for the optics, 81 bands, k·p interpolation between the k-points): 72 s on 4 vCPUs (AMD EPYC)."]}}